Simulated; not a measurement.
{"formula": "CsAuF4", "space_group": "Immm", "property": "lattice thermal conductivity", "of": {"temperature_K": 300}, "method": {"name": "the phonons' Boltzmann equation with three-phonon, four-phonon and isotope scattering, and wave-like tunnelling between branches, on forces from r²SCAN", "program": "The DFT code, phono3py 4.13 and FourPhonon 1.3, with our own scripts for the force constants", "known_error": "In our tests near 300 K, some in PBEsol, crystals that were too anharmonic for this method or had imaginary modes came out at 0.3 to 4 times the measured value."}, "notes": ["The crystal is taken as perfectly ordered, and any mixing of its elements on one kind of site, as in a solid solution, would usually lower the conductivity, and greatly if their masses differ widely.", "An element's sites are numbered in the order in which the structure lists them.", "Wavevectors q are in the reciprocal axes of the conventional cell.", "The values leave out spin–orbit coupling.", "The remaining notes are on the crystal's structure and ground state.", "In our tests on compounds of Rh, Ir, Pd, Pt or Au with oxygen or a halogen, the gap in r²SCAN was typically 30 to 50% narrower than HSE06's, which may itself be too wide.", "With spin–orbit coupling a gap in r²SCAN is usually too narrow, so it needn't be nearer the real one than the gap without."], "caution": "Some of these results are doubtful; see the notes after them.", "values": {"conductivity_W_per_m_K": null}, "structure": {"cell": {"a": 5.384, "b": 6.64, "c": 12.676}, "sites": [["Cs", "4i", 0, 0, 0.2162], ["Au", "2b", 0, 0.5, 0.5], ["Au", "2d", 0.5, 0, 0.5], ["F", "4g", 0, 0.2095, 0], ["F", "4j", 0.5, 0, 0.3472], ["F", "8l", 0, 0.2983, 0.3899]], "relaxed_in": "r²SCAN", "starting_structure": "a calculated one from the Materials Project"}, "ground_state": {"method": "r²SCAN", "program": "dft", "energy_above_hull_meV_per_atom": 0, "magnetic_order": "none"}, "notes_on_the_results": {"notes": ["The conductivity isn't settled, since at 300 K the calculated widths of its phonons are on average 24.5% of their frequencies, counting none as over 100%, and we trust this perturbation theory only up to 8%. Without four-phonon scattering, whose calculated rates are unsure once they are so high, the mean width would be 5.1%. The fitted force constants give no imaginary phonon.", "The solution itself came to 0.52 W/(m K), as a mean over directions. That and the figures below may be far off, and count as no values. In our tests, crystals that were too anharmonic mostly came out at 0.4 to 0.9 times their measured conductivities, but CuI at 4 times. The force constants were fitted to the forces in 118 randomly displaced supercells, with Born charges found by perturbation theory with r²SCAN.", "By direction, the solution came to 0.27 W/(m K) along a, 0.63 along b and 0.67 along c.", "The heat capacity is 1.90 MJ/(m³ K). In displacements as large as classical thermal motion's, the cubic forces are 20% of the harmonic ones. The strongest bonds set that figure, which says little of a loosely held atom. Over all the modes, most of which carry little heat, the phonons' widths are on average 24.5% of their frequencies, and would be 5.1% without four-phonon scattering. Four-phonon collisions make 46% of the scattering of those that carry the heat.", "Half of the heat is carried by phonons below 26 cm⁻¹, and nine tenths below 213, in a spectrum that reaches 625 and whose widest gap runs from 268 to 546. Half is carried by free paths of over 2.7 nm, in modes that hold 1.3% of the heat capacity. Half is carried by phonons that are faster than 1.2 km/s, and half by those that live longer than 2.0 ps. These medians follow whichever modes still carry the heat, so more scattering can raise them. Those figures are of the mean over directions. In the worst one, half of the heat is carried by modes that hold 0.87% of the heat capacity, and the carriers' velocities have a median component that way of 0.96 km/s, and their lifetimes a median of 1.9 ps. In the best, those are 0.37%, 1.2 km/s and 2.9 ps.", "By frequency, in steps of 25 cm⁻¹ from zero, the shares of the heat are 48, 24, 11, 5, 1, 2, 0, 0, 1 and 6%, with 4% above 250. By branch, counted from the lowest at each wavevector, the first 6 carry 30, 21, 19, 0, 1 and 1%, and the other 30 together 28%.", "These are the 8 modes with the largest shares of the heat on this mesh of 630 wavevectors, each with its number of equivalent wavevectors, its frequency, speed and lifetime, and their joint share: branch 3 at q = (1/9, 0, 1/5), ×4, 21 cm⁻¹, 2.5 km/s, 6.7 ps, 3.8%; branch 1 at q = (0, 1/7, 0), ×2, 6 cm⁻¹, 0.89 km/s, 58 ps, 2.6%; branch 3 at q = (0, 0, 1/5), ×2, 16 cm⁻¹, 3.1 km/s, 6.5 ps, 2.3%; branch 3 at q = (1/9, 0, 0), ×2, 15 cm⁻¹, 2.1 km/s, 9.1 ps, 2.3%; branch 1 at q = (0, 1/7, 1/5), ×4, 9 cm⁻¹, 1.1 km/s, 19 ps, 2.2%; branch 2 at q = (1/9, 0, 0), ×2, 9 cm⁻¹, 1.3 km/s, 21 ps, 1.9%; branch 3 at q = (1/9, 1/7, 0), ×4, 20 cm⁻¹, 2.1 km/s, 4.9 ps, 1.9%; branch 1 at q = (0, 0, 1/5), ×2, 7 cm⁻¹, 1.3 km/s, 28 ps, 1.8%. The modes nearest Γ also stand for the longer waves that the mesh misses, so their shares, and those of the lowest frequencies, depend on the mesh. The four-phonon rates are sampled at random, so the lifetime and share of a mode that is scattered mostly that way can be far off.", "It would be 71% higher without four-phonon scattering, the same with one isotope of each element, and the same by relaxation times, which treat every collision as resisting the flow. Tunnelling between modes gives 59% of it, or 0.31 W/(m K), which is left out of the shares of the heat above. Our own correction for the longest sound waves, which phono3py's mesh samples poorly, gives 5% of the conductivity. In grains of 100 nm, whose walls scatter every phonon, it is 0.51 W/(m K), or 98% as much. That includes 0.31 W/(m K) of tunnelling, which was calculated again with the walls' scattering added to the modes' widths. Of the heat in those grains, tunnelling aside, half is carried below 28 cm⁻¹ and nine tenths below 227, and the lowest three branches carry 68%. With tunnelling, the conductivity within such a grain is 0.25 W/(m K) along a, 0.62 along b and 0.65 along c. Tunnelling isn't calculated again for the mean values without four-phonon scattering and with one isotope of each element, but is held at 0.31 W/(m K).", "By the fitted force constants, the lowest optical mode at Γ is 40 cm⁻¹, with 86% of its kinetic energy on F (81% on F3) and 14% on Cs; and the lowest mode of the waves that double the cell, at q = (0, 1/2, 1/2), is 24 cm⁻¹, moving the atoms mostly along a, with 45% of its kinetic energy on Au (45% on Au1), 28% on F (18% on F3) and 27% on Cs. Under 40 cm⁻¹ the fit can be off by tens of cm⁻¹, and can hide a weak instability. A mode can be low because its atoms are heavy, so these shares needn't show which atom is held most loosely.", "At 300 K its phonons are strongly damped. Heat then also shifts their frequencies, which is left out, and can change the value by a third or more.", "A separate calculation of its harmonic spectrum, by frozen waves, found no imaginary mode at its own wavevectors."]}, "run_times": {"this_property": ["Drawing of randomly displaced supercells: 2 s on 4 vCPUs (AMD EPYC).", "r²SCAN single point, 58 runs: from 7 s to 16 s (both of those: 48 atoms, 2×2×2 k-mesh) on 16 vCPUs (AMD EPYC), summing to 9.8 min.", "r²SCAN single point, 64 runs: from 13 s (36 atoms, 4 k-points) to 27 s (60 atoms, 3 k-points) on 4 vCPUs (AMD EPYC), summing to 21 min.", "r²SCAN DFPT permittivity and Born charges with their ground state (12 atoms, 48 k-points, further k-points of its own for the field's response): 11 s on 16 vCPUs (AMD EPYC).", "phono3py and FourPhonon, phonon Boltzmann transport with three-phonon scattering and randomly sampled four-phonon processes, after a fit of force constants to given forces (12 atoms, 630 three-phonon q-points): 3.7 min on 16 vCPUs (AMD EPYC).", "Together these used 5.1 vCPU-hours."]}}